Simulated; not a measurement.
{"material": "I4₁md NbP(001) on P4/nmm ZrSiS(001)", "family": "joints between two conductors", "design": {"substrate": "ZrSiS", "film": "NbP", "fit": 1}, "method": "One abrupt interface between two stoichiometric slabs in vacuum, at 0 K, with the film strained to the substrate. Indices are on the axes of each space group's standard setting. Each crystal was relaxed beforehand in r²SCAN+rVV10 in VASP. The learned potential PET-MAD ranked its faces and endings, and with D3 chose the arrangement, and but for magnetic metals and some other magnets set the film's thinning and inner displacements and each slab's far face, which DFT holds as they are. On earlier builds of our DFT code (PAW, 480 eV, dipole correction), r²SCAN+rVV10 first relaxed up to 6 Å on each side of the interface, and the same atoms of each slab alone, for up to three pairs of endings. The reported pair is the one that then had the highest work of separation less the cost of its two cuts, which is the potential's less what the bare slabs gain in DFT. The (001) of NbP is cut with its metal outermost. Wherever its bare slab's outer plane isn't yet wholly of P, the method starts that slab again with its outer bilayer slid and turned over, so that each Nb lies over an atom of P in the next bilayer, and each P over one of Nb. The film is then joined to the substrate again. PET-MAD, with D3, tries 48 placings of the two relaxed slabs as rigid bodies, and r²SCAN+rVV10 relaxes the best. That cell ends 0.45 J/m² above the first, so the first is reported. In the reported joined cell, NbP's outer plane is still wholly of Nb. The other bare slab is the search's own, and may not be its lowest.", "check_against_measurements": {"summary": "The works were compared with published values for 30 pairs. The 6 pairs of solid elements, whose values rest on estimated surface energies, were 0.27 J/m² off (root mean square), but the 24 of a metal on a carbide, nitride or boride, mostly measured as liquid drops and then raised by 28% (the median by which the solid metals' calculated surface energies exceed their liquids' measured surface tensions), were 1.3 J/m² too high on average, and their differences hardly beat predicting none (1.15 against 1.26 J/m²). The work functions of 41 faces, nearly all of elements, were 0.31 eV off, and 0.11 eV too low on average. Works between other compounds, and the distance, are unchecked. About a fifth of the library was added after this comparison: most of its magnets, ordered alloys and semimetals, every crystal of over 24 atoms, and those with Pr, Nd or a noble gas.", "properties": {"work of separation": {"bar": "missed, with an error in a change of 1.18 J/m², against a bar of 0.45 and 1.44 for predicting no change", "least_change_taken_as_resolved": "1.45 J/m²"}, "contact potential": {"bar": "missed, with an error in a change of 0.41 eV, against a bar of 0.30 and 0.82 for predicting no change", "least_change_taken_as_resolved": "0.45 eV"}}}, "warnings": ["Nothing tests how far the two crystals would react in time, or whether this interface could be grown. Other faces, endings or oxygen contents can give very different values."], "caution": "Some of these results are doubtful; see the notes after them.", "substrate": {"formula": "ZrSiS", "space_group": "P4/nmm", "lattice_lengths_A": [3.544, 3.544, 8.116], "face": "(001)", "cells_in_the_ending": 1, "outer_planes_before_relaxing": "S, Zr at 0.9 Å", "on_the_relaxed_bare_face": "each element's outermost atom lies at a depth of 0.0 Å for S, 1.0 Å for Zr and 3.2 Å for Si", "bare_work_function_eV": 4.92}, "film": {"formula": "NbP", "space_group": "I4_1md", "lattice_lengths_A": [3.334, 3.334, 11.399], "face": "(001)", "cells_in_the_ending": 1, "outer_planes_before_relaxing": "Nb, P at 0.9 Å, Nb at 2.8 Å", "on_the_relaxed_bare_face": "each element's outermost atom lies at a depth of 0.0 Å for P and 0.9 Å for Nb", "note": "The lattice lengths are the unstrained crystal's, and the bare levels the strained film's.", "bare_work_function_eV": 4.59}, "fit": "9 cells of NbP(001) on 8 of ZrSiS(001), with [100] along [110], in 100.5 Å² and 186 atoms; the film is strained by +0.2% and +0.2% in the plane and −0.1% along its normal", "values": {"work_of_separation_J_per_m2": 0.87, "shortest_distance_across_A": 2.41, "contact_potential_eV": -0.33}, "standard_errors": {}, "definitions": {"work_of_separation_J_per_m2": "The energy to part the interface into two relaxed slabs, with the film still strained.", "shortest_distance_across_A": "The shortest distance between an atom of the substrate and one of the film.", "contact_potential_eV": "The film's work function less the substrate's, on the bare faces that join."}, "search": ["the learned potential PET-MAD, with D3's dispersion, relaxed 32 placings, and has a work of separation of 2.49 J/m² for this one, against its own bare slabs", "ZrSiS ends, before relaxing and in one cell of its face, in S, Zr at 0.9 Å", "NbP ends, before relaxing and in one cell of its face, in Nb, P at 0.9 Å, Nb at 2.8 Å"], "other_endings": [], "bonding": "shortest distance across 2.41 Å (Nb–S, the film's atom first); contacts within 1.17 times their covalent radii and 0.7 Å of both atoms' shortest: Nb–S 12.9 per nm² at 2.41–2.99 Å, Nb–Zr 3.0 per nm² at 3.20–3.28 Å", "structure": {"cell_A": [[7.088, 7.088, 0.0], [-7.088, 7.088, 0.0], [0.0, 0.0, 43.2]], "symbols": "S Zr Si Si Zr S S Zr Si Si Zr S S Zr Si Si Zr S S Zr Si Si Zr S S Zr Si Si Zr S S Zr Si Si Zr S S Zr Si Si Zr S S Zr Si Si Zr S S Zr Si Si Zr S S Zr Si Si Zr S S Zr Si Si Zr S S Zr Si Si Zr S S Zr Si Si Zr S S Zr Si Si Zr S S Zr Si Si Zr S S Zr Si Si Zr S P Nb P Nb P Nb P Nb P Nb P Nb P Nb P Nb P Nb P Nb P Nb P Nb P Nb P Nb P Nb P Nb P Nb P Nb P Nb P Nb P Nb P Nb P Nb P Nb P Nb P Nb P Nb P Nb P Nb P Nb P Nb P Nb P Nb P Nb P Nb P Nb P Nb P Nb P Nb P Nb P Nb P Nb P Nb P Nb P Nb", "substrate_atoms": 96, "positions_from_the_learned_potential_A": [[-1.77, 3.55, 7.29], [-3.54, 5.32, 8.25], [3.54, 10.63, 10.41], [-1.77, 5.32, 10.41], [-1.77, 3.54, 12.57], [-3.54, 5.32, 13.45], [-1.77, 3.54, 15.44], [-3.54, 5.32, 16.32], [-3.53, 3.53, 18.49], [-1.76, 5.3, 18.49], [-1.76, 3.54, 20.71], [-3.55, 5.32, 21.46], [-1.77, 7.09, 7.29], [-3.54, 8.86, 8.25], [-3.55, 7.09, 10.41], [-1.77, 8.86, 10.41], [-1.77, 7.09, 12.57], [-3.54, 8.86, 13.45], [-1.77, 7.09, 15.44], [-3.54, 8.86, 16.32], [-3.54, 7.09, 18.46], [-1.77, 8.87, 18.49], [-1.76, 7.09, 20.62], [-3.55, 8.83, 21.5], [-5.31, 7.09, 7.29], [0.0, 1.77, 8.25], [7.09, 7.09, 10.41], [-5.32, 8.86, 10.41], [-5.32, 7.09, 12.57], [-0.0, 1.77, 13.45], [-5.32, 7.09, 15.44], [-0.0, 1.77, 16.32], [7.08, 7.09, 18.48], [1.77, 1.77, 18.48], [-5.3, 7.07, 20.56], [0.09, 1.68, 21.66], [1.77, 3.55, 7.29], [0.0, 5.32, 8.25], [-0.0, 3.54, 10.41], [1.77, 5.32, 10.41], [1.77, 3.54, 12.57], [-0.0, 5.32, 13.45], [1.77, 3.54, 15.44], [-0.0, 5.32, 16.32], [0.0, 3.54, 18.51], [1.77, 5.31, 18.48], [1.78, 3.56, 20.66], [0.05, 5.4, 21.64], [1.77, 7.09, 7.29], [0.0, 8.86, 8.25], [-0.0, 7.09, 10.41], [1.77, 8.86, 10.41], [1.77, 7.09, 12.57], [-0.0, 8.86, 13.45], [1.77, 7.09, 15.44], [-0.0, 8.86, 16.32], [-0.01, 7.09, 18.47], [1.77, 8.86, 18.47], [1.76, 7.1, 20.6], [0.03, 8.83, 21.63], [1.77, 10.63, 7.29], [0.0, 12.41, 8.25], [-0.0, 10.63, 10.41], [1.77, 12.4, 10.41], [1.77, 10.63, 12.57], [-0.0, 12.4, 13.45], [1.77, 10.63, 15.44], [-0.0, 12.4, 16.32], [-0.01, 10.63, 18.49], [1.77, 12.39, 18.46], [1.77, 10.62, 20.62], [0.02, 12.4, 21.49], [-1.77, 10.63, 7.29], [3.55, 5.32, 8.25], [3.54, 3.54, 10.41], [-1.77, 12.4, 10.41], [-1.77, 10.63, 12.57], [3.54, 5.32, 13.45], [-1.77, 10.63, 15.44], [3.54, 5.32, 16.32], [3.54, 3.55, 18.49], [5.31, 5.32, 18.5], [-1.79, 10.65, 20.68], [3.45, 5.4, 21.65], [5.32, 7.09, 7.29], [3.55, 8.86, 8.25], [3.54, 7.09, 10.41], [5.32, 8.86, 10.41], [5.32, 7.09, 12.57], [3.54, 8.86, 13.45], [5.32, 7.09, 15.44], [3.54, 8.86, 16.32], [3.54, 7.09, 18.48], [5.32, 8.86, 18.51], [5.3, 7.07, 20.66], [3.46, 8.82, 21.65], [1.62, 11.98, 35.91], [-3.1, 4.9, 35.03], [0.44, 13.16, 33.1], [-4.28, 6.07, 32.13], [-0.74, 11.98, 30.24], [1.62, 11.98, 29.3], [0.44, 10.79, 27.41], [2.79, 10.81, 26.46], [1.63, 11.97, 24.5], [-3.05, 4.84, 23.77], [-3.1, 7.26, 35.91], [-0.74, 7.26, 35.03], [-4.28, 8.44, 33.1], [-1.92, 8.44, 32.13], [-5.46, 7.26, 30.24], [-3.1, 7.25, 29.3], [-4.29, 6.08, 27.4], [-1.93, 6.09, 26.46], [-3.09, 7.25, 24.5], [-0.67, 7.22, 23.64], [-0.74, 9.62, 35.91], [1.63, 9.62, 35.03], [-1.92, 10.8, 33.1], [0.44, 10.8, 32.13], [-3.1, 9.62, 30.24], [-0.74, 9.62, 29.3], [-1.92, 8.43, 27.41], [0.44, 8.43, 26.44], [-0.74, 9.62, 24.57], [1.65, 9.55, 23.64], [3.99, 9.62, 35.91], [-0.74, 2.53, 35.03], [2.8, 10.8, 33.1], [-1.92, 3.71, 32.13], [1.62, 9.62, 30.24], [3.98, 9.62, 29.3], [2.79, 8.44, 27.41], [5.16, 8.42, 26.48], [3.97, 9.59, 24.62], [-0.76, 2.55, 23.81], [-0.74, 4.89, 35.91], [1.63, 4.9, 35.03], [-1.92, 6.07, 33.1], [0.44, 6.07, 32.13], [-3.1, 4.89, 30.24], [-0.74, 4.89, 29.3], [-1.93, 3.72, 27.4], [0.46, 3.72, 26.48], [-0.71, 4.91, 24.62], [1.64, 4.92, 23.65], [1.62, 7.26, 35.91], [3.99, 7.26, 35.03], [0.44, 8.44, 33.1], [2.8, 8.44, 32.13], [-0.74, 7.26, 30.24], [1.62, 7.25, 29.3], [0.43, 6.08, 27.41], [2.8, 6.08, 26.47], [1.63, 7.24, 24.57], [3.96, 7.24, 23.65], [6.35, 7.26, 35.91], [-5.46, 7.26, 35.03], [5.17, 8.44, 33.1], [0.44, 1.35, 32.13], [3.99, 7.26, 30.24], [6.35, 7.25, 29.3], [5.17, 6.07, 27.41], [0.44, 13.15, 26.44], [6.31, 7.26, 24.58], [-5.54, 7.34, 23.7], [1.62, 2.53, 35.91], [-3.1, 9.62, 35.03], [0.44, 3.71, 33.1], [2.8, 3.71, 32.13], [-0.74, 2.53, 30.24], [1.62, 2.53, 29.3], [0.45, 1.34, 27.4], [-4.27, 8.44, 26.44], [1.62, 2.58, 24.58], [-3.12, 9.64, 23.74], [3.99, 4.89, 35.91], [-0.74, 11.98, 35.03], [2.8, 6.07, 33.1], [5.17, 6.07, 32.13], [1.62, 4.89, 30.24], [3.98, 4.89, 29.3], [2.81, 3.71, 27.41], [-1.91, 10.79, 26.49], [3.99, 4.88, 24.64], [-0.76, 12.0, 23.75]], "relaxed_positions_A": [[-1.77, 3.55, 7.29], [-3.54, 5.32, 8.25], [3.54, 10.63, 10.41], [-1.77, 5.32, 10.41], [-1.77, 3.54, 12.57], [-3.54, 5.32, 13.45], [-1.77, 3.54, 15.44], [-3.54, 5.32, 16.32], [-3.53, 3.54, 18.52], [-1.77, 5.31, 18.52], [-1.77, 3.55, 20.72], [-3.57, 5.34, 21.56], [-1.77, 7.09, 7.29], [-3.54, 8.86, 8.25], [-3.55, 7.09, 10.41], [-1.77, 8.86, 10.41], [-1.77, 7.09, 12.57], [-3.54, 8.86, 13.45], [-1.77, 7.09, 15.44], [-3.54, 8.86, 16.32], [-3.53, 7.09, 18.48], [-1.77, 8.87, 18.53], [-1.78, 7.08, 20.67], [-3.59, 8.81, 21.61], [-5.31, 7.09, 7.29], [0.0, 1.77, 8.25], [7.09, 7.09, 10.41], [-5.32, 8.86, 10.41], [-5.32, 7.09, 12.57], [0.0, 1.77, 13.45], [-5.32, 7.09, 15.44], [0.0, 1.77, 16.32], [7.07, 7.09, 18.5], [1.77, 1.79, 18.5], [-5.31, 7.08, 20.59], [0.06, 1.71, 21.7], [1.77, 3.55, 7.29], [0.0, 5.32, 8.25], [-0.0, 3.54, 10.41], [1.77, 5.32, 10.41], [1.77, 3.54, 12.57], [0.0, 5.32, 13.45], [1.77, 3.54, 15.44], [0.0, 5.32, 16.32], [-0.01, 3.55, 18.54], [1.77, 5.32, 18.51], [1.78, 3.57, 20.68], [0.04, 5.38, 21.72], [1.77, 7.09, 7.29], [0.0, 8.86, 8.25], [-0.0, 7.09, 10.41], [1.77, 8.86, 10.41], [1.77, 7.09, 12.57], [0.0, 8.86, 13.45], [1.77, 7.09, 15.44], [0.0, 8.86, 16.32], [-0.01, 7.09, 18.52], [1.77, 8.87, 18.52], [1.77, 7.09, 20.67], [0.01, 8.85, 21.73], [1.77, 10.63, 7.29], [0.0, 12.41, 8.25], [-0.0, 10.63, 10.41], [1.77, 12.4, 10.41], [1.77, 10.63, 12.57], [0.0, 12.4, 13.45], [1.77, 10.63, 15.44], [0.0, 12.4, 16.32], [-0.01, 10.63, 18.52], [1.77, 12.39, 18.48], [1.78, 10.64, 20.66], [0.03, 12.44, 21.6], [-1.77, 10.63, 7.29], [3.55, 5.32, 8.25], [3.54, 3.54, 10.41], [-1.77, 12.4, 10.41], [-1.77, 10.63, 12.57], [3.54, 5.32, 13.45], [-1.77, 10.63, 15.44], [3.54, 5.32, 16.32], [3.55, 3.55, 18.52], [5.31, 5.31, 18.52], [-1.79, 10.65, 20.69], [3.49, 5.37, 21.73], [5.32, 7.09, 7.29], [3.55, 8.86, 8.25], [3.54, 7.09, 10.41], [5.32, 8.86, 10.41], [5.32, 7.09, 12.57], [3.54, 8.86, 13.45], [5.32, 7.09, 15.44], [3.54, 8.86, 16.32], [3.54, 7.09, 18.52], [5.31, 8.87, 18.54], [5.3, 7.08, 20.68], [3.48, 8.82, 21.72], [1.65, 11.96, 36.06], [-3.07, 4.88, 35.18], [0.47, 13.14, 33.24], [-4.26, 6.05, 32.28], [-0.71, 11.96, 30.39], [1.65, 11.96, 29.45], [0.47, 10.78, 27.55], [2.82, 10.78, 26.59], [1.66, 11.94, 24.65], [-3.02, 4.81, 23.84], [-3.08, 7.24, 36.06], [-0.71, 7.24, 35.18], [-4.26, 8.42, 33.24], [-1.89, 8.42, 32.28], [-5.44, 7.24, 30.39], [-3.08, 7.23, 29.45], [-4.26, 6.06, 27.54], [-1.9, 6.06, 26.59], [-3.05, 7.22, 24.65], [-0.64, 7.22, 23.74], [-0.71, 9.6, 36.06], [1.65, 9.6, 35.18], [-1.89, 10.78, 33.24], [0.47, 10.78, 32.28], [-3.08, 9.6, 30.39], [-0.71, 9.6, 29.45], [-1.9, 8.41, 27.55], [0.47, 8.41, 26.59], [-0.73, 9.61, 24.71], [1.66, 9.52, 23.74], [4.01, 9.6, 36.06], [-0.71, 2.51, 35.18], [2.83, 10.78, 33.24], [-1.89, 3.69, 32.28], [1.65, 9.6, 30.39], [4.01, 9.6, 29.45], [2.82, 8.42, 27.55], [5.19, 8.41, 26.61], [3.99, 9.57, 24.73], [-0.74, 2.54, 23.89], [-0.71, 4.87, 36.06], [1.65, 4.88, 35.18], [-1.89, 6.05, 33.24], [0.47, 6.05, 32.28], [-3.08, 4.87, 30.39], [-0.71, 4.87, 29.45], [-1.9, 3.7, 27.55], [0.47, 3.69, 26.61], [-0.69, 4.89, 24.73], [1.67, 4.92, 23.74], [1.65, 7.24, 36.06], [4.01, 7.24, 35.18], [0.47, 8.42, 33.24], [2.83, 8.42, 32.28], [-0.71, 7.24, 30.39], [1.65, 7.23, 29.45], [0.46, 6.06, 27.55], [2.83, 6.06, 26.6], [1.66, 7.22, 24.69], [3.97, 7.2, 23.74], [6.37, 7.24, 36.06], [-5.44, 7.24, 35.18], [5.19, 8.42, 33.24], [0.47, 1.33, 32.28], [4.01, 7.24, 30.39], [6.37, 7.23, 29.45], [5.2, 6.05, 27.55], [0.46, 13.13, 26.57], [6.32, 7.24, 24.7], [-5.49, 7.3, 23.78], [1.65, 2.51, 36.06], [-3.07, 9.6, 35.18], [0.47, 3.69, 33.24], [2.83, 3.69, 32.28], [-0.71, 2.51, 30.39], [1.65, 2.51, 29.45], [0.47, 1.32, 27.54], [-4.24, 8.42, 26.57], [1.65, 2.56, 24.7], [-3.08, 9.62, 23.84], [4.01, 4.87, 36.06], [-0.71, 11.96, 35.18], [2.83, 6.05, 33.24], [5.19, 6.05, 32.28], [1.65, 4.87, 30.39], [4.01, 4.87, 29.45], [2.83, 3.69, 27.56], [-1.89, 10.77, 26.64], [4.03, 4.85, 24.75], [-0.74, 11.96, 23.84]], "largest_force_eV_per_A": 0.042}, "notes_on_the_results": {"warnings": ["ZrSiS has few states at its Fermi level, which its faces, strain or doping can therefore move, and it's calculated without spin–orbit coupling.", "Alone, the slab of NbP has rearranged, moving an atom of Nb by 2.0 Å. Its bare levels are that slab's, and the work is measured against it.", "The new slab is one more start, and not a search of the face's reconstructions, and the second joined cell is one more placing. A lower joined cell would have a higher work, and could have another line-up and dipole. The comparison with measurements had each search's own bare slabs and joined cell, so it doesn't test a work that is found this way."]}, "run_times": ["structure search with the learned potential PET-MAD and D3 (186 atoms): 185 s on 16 vCPUs (AMD EPYC).", "r²SCAN+rVV10 relaxation of a slab in our DFT code, 3 runs (90 to 186 atoms): 80 to 433 s each on 16 vCPUs (Intel Xeon).", "r²SCAN+rVV10 single point of a slab in our DFT code (186 atoms): 164 s on 60 vCPUs (AMD EPYC).", "r²SCAN+rVV10 single point of a slab in our DFT code, 2 runs (90 to 96 atoms): 111 to 115 s each on 16 vCPUs (Intel Xeon).", "r²SCAN+rVV10 single point of a slab in our DFT code, 2 runs (186 atoms): 159 to 195 s each on 16 vCPUs (AMD EPYC).", "r²SCAN+rVV10 single point of a slab in our DFT code, 3 runs (90 to 96 atoms): 91 to 111 s each on 8 vCPUs (AMD EPYC, Intel Xeon).", "r²SCAN+rVV10 relaxation of a slab in our DFT code (90 atoms): 127 s on 8 vCPUs (Intel Xeon).", "search of a film's placings with the learned potential PET-MAD and D3 (186 atoms): 106 s on 16 vCPUs (AMD EPYC).", "r²SCAN+rVV10 relaxation of a slab in our DFT code (186 atoms): 371 s on 16 vCPUs (Intel Xeon)."]}